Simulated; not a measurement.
{"formula": "La2Mg3Ag", "space_group": "Pmm2", "property": "orbital make-up of the electronic states", "method": {"name": "r²SCAN, with Löwdin's projections of the states", "program": "our DFT code", "known_error": "In our tests on 61 crystals, our DFT code and VASP agreed within 0.05 eV on a centre and 1 point on a share nine times in ten, but another choice of orbitals often changes a share by 10 to 60% of itself, and typically moves a centre by 0.1 eV, or by 0.3 for an early metal's d and 0.7 for a metal's p."}, "notes": ["Our DFT code projects the states on free atoms' orbitals, made orthogonal by Löwdin's method, and our own script averages over energy, so counts and shares are approximate.", "A shell's centre is the mean energy of the middle 80% of its filled states, over all its element's atoms, and its marks are the means around their 10% and 90% points. Its count includes its share of the bonds, so a formally empty shell has one too.", "Energies are from the Fermi level, and states are counted down to −12 eV, or −17 for La 5d. A shell may have gaps between its marks, so its centre is a mean and needn't be a level. Weight in a distant band can pull a mark far out, and the centre too.", "Densities of states are of both spins, and are converged to about 5%, except beside narrow peaks and in dips. Those at the Fermi level are averaged over about 0.1 eV, so beside a steep edge they take in its tail.", "The rest of the states lies in shells that aren't named, such as most elements' outer s, or in no orbital, as between the atoms. Most metals' empty p shells aren't projected on, so their neighbours' counts and shares take in part of that weight.", "The d shell of La is wide enough to take in part of the neighbours' states, so its weight in the filled states and at the Fermi level can be too high.", "The f shell of La is empty in the free atom, so its count is mixed in from other states, and its weight in the filled states and at the Fermi level depends much on the projection."], "structure": {"cell": {"a": 3.423, "b": 5.234, "c": 9.06}, "sites": [["La", "1a", 0, 0, 0], ["La", "1b", 0, 0.5, 0.4728], ["Mg", "1c", 0.5, 0, 0.3196], ["Mg", "1c", 0.5, 0, 0.656], ["Mg", "1d", 0.5, 0.5, 0.8238], ["Ag", "1d", 0.5, 0.5, 0.1511]], "relaxed_in": "r²SCAN", "starting_structure": "a calculated one from the Alexandria database"}, "values": {"filled_shells": {"La 5d": {"electrons_per_atom": 2.9, "centre_eV": -1.35, "lower_mark_eV": -3.5, "upper_mark_eV": -0.2}, "La 4f": {"electrons_per_atom": 0.1, "centre_eV": -0.79, "lower_mark_eV": -3.3, "upper_mark_eV": -0.1}, "Ag 4d": {"electrons_per_atom": 9.8, "centre_eV": -4.83, "lower_mark_eV": -5.0, "upper_mark_eV": -4.4}}, "states_at_the_fermi_level_per_eV_per_atom": 0.72, "mean_states_per_eV_per_atom_in_ranges_from_the_fermi_level": {"−1.5 to 0 eV": 0.66, "−0.3 to 0 eV": 0.7, "0 to 0.3 eV": 0.77, "0 to 1.5 eV": 0.85}, "shares_at_the_fermi_level_percent": {"La 5d": 55, "La 4f": 6, "Ag 4d": 1, "the rest": 38}, "states_at_the_fermi_level_per_eV_per_atom_of_its_element": {"La 5d": 1.2, "La 4f": 0.14, "Ag 4d": 0.04}}, "ground_state": {"method": "r²SCAN", "program": "our DFT code", "energy_above_hull_meV_per_atom": 64, "magnetic_order": "none"}, "notes_on_the_results": {"notes": ["Within 1.5 eV of the Fermi level the density of states, per eV and atom and averaged over about 0.1 eV, is highest (1.35) at the upper end of that range. Within 1.5 eV of the Fermi level it is lowest (0.36) at −1.20 eV."]}, "run_times": {"this_property": ["Our DFT code, r²SCAN single point with density of states (6 atoms, 280 k-points, 1,976-point k-mesh for the density of states): 32 s on 16 vCPUs (AMD EPYC)."]}}